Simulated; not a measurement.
{"formula": "Ca2PbUS6", "space_group": "R3", "property": "band gap", "method": {"name": "HSE06, without phonons or spin–orbit coupling, but for the values that name the coupling", "program": "dft", "known_error": "In our three tests on gaps that end in an empty f level, HSE06 without spin–orbit coupling lay 0 to 1.1 eV above the measured optical gap."}, "notes": ["The change that spin–orbit coupling makes to the gap is from HSE06 made self-consistent with it.", "Coordinates of k are in the reciprocal axes of the conventional cell."], "structure": {"cell": {"a": 6.976, "c": 18.563}, "sites": [["Ca", "3a", 0, 0, 0], ["Ca", "3a", 0, 0, 0.4857], ["Pb", "3a", 0, 0, 0.2004], ["U", "3a", 0, 0, 0.686], ["S", "9b", 0.0078, 0.7178, 0.5988], ["S", "9b", 0.0106, 0.3739, 0.4263]], "relaxed_in": "r²SCAN+rVV10", "starting_structure": "a calculated one from the Alexandria database"}, "values": {"band_gap_eV": 1.55, "gap_type": "indirect", "valence_top_at": "Γ", "conduction_bottom_at": "zone-boundary point k = (0, 0.5, 1)", "least_direct_gap_eV": 1.65, "least_direct_gap_at": "Γ", "band_gap_with_spin_orbit_eV": 1.1, "least_direct_gap_with_spin_orbit_eV": 1.36}, "ground_state": {"method": "r²SCAN+rVV10", "program": "dft", "energy_above_hull_meV_per_atom": 109, "band_gap_eV": 0.65, "band_gap_with_spin_orbit_eV": 0.44, "magnetic_order": "none"}, "notes_on_the_results": {"notes": ["The coupling changes the ground state's gap by at most a third, and on average narrows its direct gaps by under a third of the least one, so the bands are taken not to be inverted by it."]}, "run_times": {"this_property": ["HSE06 single point (10 atoms, 4×4×4 k-mesh): 63 s on 16 vCPUs (Intel Xeon).", "HSE06 single point with band energies (10 atoms, 50 k-points, bands at 2 k-points): 85 s on 16 vCPUs (Intel Xeon).", "HSE06+SOC single point with band energies (10 atoms, 50 k-points, bands at 3 k-points): 10 min on 16 vCPUs (Intel Xeon).", "Together these used 3.4 vCPU-hours."]}}